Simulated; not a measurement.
{"formula": "MgCO3", "space_group": "R-3c", "property": "point defect", "of": {"defect": "Sc on Mg's site"}, "method": {"name": "DD-RSH-CAM supercell at one k-point, with the atoms held where r²SCAN left them after a search in PBEsol, and corrected for its size", "program": "VASP 6.6.1, with our DFT code for the band gap and the permittivities, and pydefect 0.10.1 for the correction", "known_error": "Seventeen donors' levels were 0.19 eV from measured ones on average, but the six deeper than 0.1 eV were 0.4 off and the worst 1.7."}, "notes": ["Charges from +1 to −3 were calculated, in a supercell of 110 atoms whose images lie 10.3 Å apart. There, at one mean-value k-point, away from Γ, VASP relaxed 21 defect structures with PBEsol, and then, with r²SCAN, the best at each charge that the defect held. A relaxation stops, often at its first step in the second functional, once it is predicted to gain under 4 meV more in the first or 8 meV in the second, and that gain is counted. One that runs out of steps may have up to 50 meV left. The size correction (after Kumagai and Oba) uses a static permittivity of 5.5 to 7.1 by axis.", "Where Sc has a partly filled d or f shell, its levels are less sure, since its structures and spins come from semilocal functionals, and a hybrid too can misplace such a shell.", "Only the nearest neighbours are listed, so longer bonds may be left out.", "The remaining notes are on the crystal's structure and ground state.", "The gap in r²SCAN is typically 20 to 30% too narrow, by our tests."], "caution": "Some of these results are doubtful; see the notes after them.", "values": {"host_band_gap_eV": 10.14, "stable_charges": [1, 0, -1, -2, -3], "transition_levels": [{"charges": "+1/0", "above_valence_band_eV": 7.69, "below_conduction_band_eV": 2.46}, {"charges": "0/-1", "above_valence_band_eV": 8.11, "below_conduction_band_eV": 2.03}, {"charges": "-1/-2", "above_valence_band_eV": 8.97, "below_conduction_band_eV": 1.18}, {"charges": "-2/-3", "above_valence_band_eV": 9.16, "below_conduction_band_eV": 0.99}]}, "structure": {"cell": {"a": 4.636, "c": 14.949}, "sites": [["Mg", "6b", 0, 0, 0], ["C", "6a", 0, 0, 0.25], ["O", "18e", 0.277, 0, 0.25]], "relaxed_in": "r²SCAN", "starting_structure": "a measured one from the Crystallography Open Database"}, "ground_state": {"method": "r²SCAN", "program": "our DFT code", "energy_above_hull_meV_per_atom": 0, "magnetic_order": "none"}, "notes_on_the_results": {"notes": ["VASP then ran DD-RSH-CAM on five of the defect's structures and on the perfect cell, with the atoms held. Those are the states that were stable in r²SCAN or might become so, with any other spin that lay lowest in PBEsol but that neither of the two could hold, and the hybrid hasn't tested any other charge. The valence-band top is the perfect cell's highest level, moved by r²SCAN's step from its k-point to the true top, and the gap of 10.1 eV is DD-RSH-CAM's by our DFT code. DD-RSH-CAM's share of exact exchange falls from 100% at short range to 38% at long range, which is the inverse of the crystal's electronic permittivity, and is half way between at 0.3 Å.", "As the Fermi level rises through the gap, the defect's charge goes from +1 to 0, then −1, then −2, then −3. (+1/0) lies 7.69 eV above the valence-band top and 2.46 eV below the conduction-band bottom. (0/−1) lies 8.11 eV above the valence-band top and 2.03 eV below the conduction-band bottom. (−1/−2) lies 8.97 eV above the valence-band top and 1.18 eV below the conduction-band bottom. (−2/−3) lies 9.16 eV above the valence-band top and 0.99 eV below the conduction-band bottom.", "Counting from the valence-band top, the study from r²SCAN's energies, in HSE06's gap of 7.2 eV, has (+1/0) at 5.65 eV; (0/−1) at 5.77 eV; (−1/−2) at 6.90 eV; (−2/−3) at 7.08 eV. That puts (+1/0) 1.52 eV, (0/−1) 1.39 eV, (−1/−2) 0.27 eV and (−2/−3) 0.08 eV below HSE06's conduction-band bottom.", "At a charge of +1, it has 6 O at 2.13 Å, where Mg had 6 O at 2.10 Å. At a charge of 0, with one unpaired electron and 93% of the atoms' spin on one Sc, it has 6 O at 2.20 Å, where Mg had 6 O at 2.10 Å. At a charge of −1, it has 5 O at 2.02 to 2.34 Å and 1 C at 2.19 Å, where Mg had 6 O at 2.10 Å (of which 1 O is now 2.47 Å away), and lies 0.4 Å off the site. At a charge of −2, with one unpaired electron and 52% of the atoms' spin on one C, it has 5 O at 2.03 to 2.35 Å and 1 C at 2.19 Å, where Mg had 6 O at 2.10 Å (of which 1 O is now 2.57 Å away), and lies 0.5 Å off the site. At a charge of −3, it has 4 O at 2.05 to 2.39 Å and 2 C at 2.21 to 2.24 Å, where Mg had 6 O at 2.10 Å (of which 2 O are now 2.52 to 2.70 Å away), and lies 0.7 Å off the site.", "At a charge of −1, DD-RSH-CAM leaves a force of 1.4 eV/Å, net of any in the perfect cell, on an atom, so that state might gain up to some tenths of an eV by relaxing.", "The charge −2 is stable by only 0.09 eV, which is within this method's error, so it may not be stable at all. In the study in r²SCAN, the last electron at a charge of −1, −2 and −3 is bound hardly more deeply, if at all, than one that traps itself in the perfect crystal, which gains 1.32 eV with its self-interaction avoided. So it may belong or pass to the host, and those charges may not be stable. In our tests on nine oxides of Zn, Cd or main-group metals, DD-RSH-CAM's gap was always wider than the measured one, by 0.7 eV on average. So this gap may be too wide, and levels may lie nearer one edge or both than is given.", "The remaining notes are on the crystal's structure and ground state.", "Learned potentials relaxed some other structures of this formula and put them higher, and DFT didn't calculate them, so one may still be lower."]}, "run_times": {"this_property": ["Our DFT code, r²SCAN DFPT permittivity and Born charges with their ground state (10 atoms, 100 k-points, further k-points of its own for the field's response): 10 s on 4 vCPUs (AMD EPYC).", "Our DFT code, RPA@r²SCAN dielectric matrix at one q-point with its ground state (10 atoms, 9 k-points, 833 empty bands, 150 eV screening cutoff): 8 s on 4 vCPUs (AMD EPYC).", "Our DFT code, DD-RSH-CAM single point (10 atoms, 4×4×4 k-mesh): 11 s on 16 vCPUs (AMD EPYC).", "Our DFT code, DD-RSH-CAM's screened stand-in single point with band energies (10 atoms, 4×4×4 k-mesh, bands at 4 k-points): 21 s on 16 vCPUs (AMD EPYC).", "Our DFT code, r²SCAN single point (10 atoms, 100 k-points): 6 s on 4 vCPUs (AMD EPYC).", "Our DFT code, HSE06 single point with band energies (10 atoms, 4×4×4 k-mesh, bands at 4 k-points): 15 s on 16 vCPUs (AMD EPYC).", "Our DFT code, r²SCAN single point with band energies (10 atoms, 200 k-points, bands at 4 k-points): 4 s on 4 vCPUs (AMD EPYC).", "Our DFT code, r²SCAN DFPT Γ-point phonons, permittivity and Born charges with their ground state (10 atoms, 100 k-points, further k-points of its own for the field's response): 9 s on 16 vCPUs (AMD EPYC).", "pydefect, finite-size charge corrections, 26 runs: 2 to 3 s each on 4 vCPUs (AMD EPYC), summing to 75 s.", "Its runs, timed or not, include those on the perfect crystal, and the semilocal search for the defect's structures."]}}